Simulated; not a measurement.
{"formula": "Rb2K5O2I3", "space_group": "I4/mmm", "property": "refractive index and optical absorption", "method": {"name": "r²SCAN+rVV10 by independent particles, moved to HSE06's gap, without excitons, local fields, phonons or spin–orbit coupling", "program": "dft", "known_error": "In our tests on 54 crystals with direct gaps over 1.2 eV, it missed the refractive index measured below the gap by 3% on average, while Abbe numbers were about a quarter too high, and absorption near the edge was often only half the measured."}, "notes": ["If p, d or f levels of I form a band edge, spin–orbit coupling mixes them, which can brighten a weak or forbidden transition, though not one that parity forbids.", "The onsets share the error of HSE06's gap. In our tests on 150 semiconductors to which it gave 1 to 4 eV, HSE06 missed the measured gap by 0.3 eV on average, and was up to about 1 eV too narrow in ionic ones.", "The remaining notes are on the crystal's structure and ground state.", "The gap in r²SCAN+rVV10 is typically 20 to 30% too narrow, by our tests."], "values": {"refractive_index_at_long_wavelengths": 1.72, "electronic_permittivity": 2.95, "refractive_index_at_589_nm": 1.77, "refractive_index_at_589_nm_by_polarisation": {"across c": 1.76, "along c": 1.8}, "birefringence_at_long_wavelengths": 0.025, "birefringence_at_589_nm": 0.034, "abbe_number": null, "onset_of_direct_absorption_at_1_per_μm_eV": 2.54, "onset_above_band_gap_eV": 0.14, "onset_of_direct_absorption_at_10_per_μm_eV": 5.02, "direct_absorption_at_589_nm_per_μm": 0, "efficiency_of_an_ideal_solar_cell_0.5_μm_thick_by_direct_absorption_percent": 10.4}, "structure": {"cell": {"a": 5.274, "c": 28.43}, "sites": [["Rb", "4e", 0, 0, 0.1868], ["K", "2a", 0, 0, 0], ["K", "8g", 0, 0.5, 0.0919], ["O", "4e", 0, 0, 0.0926], ["I", "2b", 0, 0, 0.5], ["I", "4e", 0, 0, 0.3187]], "relaxed_in": "r²SCAN+rVV10", "starting_structure": "a guess, made by putting other elements into another crystal's structure, and relaxing or resizing it with learned potentials"}, "ground_state": {"method": "r²SCAN+rVV10", "program": "dft", "energy_above_hull_meV_per_atom": 0, "magnetic_order": "none"}, "notes_on_the_results": {"notes": ["Every transition is moved up by 0.81 eV, which makes the least direct gap 2.40 eV, as in HSE06. That is also its band gap.", "The transition across r²SCAN+rVV10's least direct gap, at Γ, is weak: its Kane energy 2|p|²/m is 0.39 eV, as a mean over polarisations (0.58 across c and 0.00 along c). That is summed over the 2 transitions within about 0.03 eV of the lowest. No transition at that point up to 3.0 eV higher has a mean Kane energy of 1 eV.", "The polarisations' onsets lie close together: their spread, from where one reaches 1 per μm to where all do, is 0.05 eV.", "Up to 9 eV, the mean ε₂, smoothed by 0.1 eV, has peaks of 5.1 at 7.4 eV and 4.7 at 8.7 eV.", "The mean index rises by 0.0693 from 656 to 486 nm, for an Abbe number of 11.2, which doesn't count, since the crystal absorbs at or near those wavelengths.", "Sunlight (AM1.5G) offers 7.5 mA/cm² above the band gap of 2.40 eV, of which a film 500 nm thick on a mirror, with no reflection at its front, absorbs 5.4. With only the radiative loss of a perfect absorber with that gap, a film's efficiency would be 10.4%."]}, "run_times": {"this_property": ["HSE06 single point with band energies (12 atoms, 25 k-points, bands at 4 k-points): 13 s on 16 vCPUs (AMD EPYC).", "r²SCAN+rVV10 single point with independent-particle optics (12 atoms, 49 k-points, 132 bands, k·p interpolation between the k-points): 76 s on 4 vCPUs (Intel Xeon).", "r²SCAN+rVV10 single point with independent-particle optics (12 atoms, 49 k-points, 1 k-point for the optics, 24 empty bands): 46 s on 4 vCPUs (Intel Xeon).", "Together these used 12 vCPU-minutes."]}}